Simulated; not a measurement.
{"formula": "C22H28N6O8Zn", "space_group": "P-1", "property": "Bader charges", "method": {"name": "r²SCAN+rVV10, with Bader's analysis of the density", "program": "our DFT code", "known_error": "In our tests on over 100 crystals, our DFT code's and VASP's mean charges of an element differed by 0.01 e in the median, and by about 0.3 e at most, in perchlorates, where our DFT code's match a calculation with all the electrons."}, "notes": ["Sites are numbered by element in the order of the structure's list, and are given only where an element's atoms differ by 0.05 e or more.", "A Bader charge is not an oxidation state: in a salt it's usually smaller, and in an alloy it also counts how the atoms share the space.", "Our own script averages the atoms' charges, and gives any maximum of the density on a bond between two like atoms of a non-metal or metalloid to those atoms.", "The remaining notes are on the crystal's structure and ground state.", "The gap in r²SCAN+rVV10 is typically 20 to 30% too narrow, by our tests."], "structure": {"cell": {"a": 6.164, "b": 6.92, "c": 13.536, "alpha": 89.47, "beta": 81.11, "gamma": 75.9}, "sites": [["N", "2i", 0.1626, 0.9905, 0.8522], ["N", "2i", 0.2308, 0.9446, 0.6912], ["N", "2i", 0.4364, 0.8893, 0.7214], ["H", "2i", 0.0088, 0.3386, 0.075], ["H", "2i", 0.0797, 0.4385, 0.202], ["H", "2i", 0.0666, 0.8349, 0.4183], ["H", "2i", 0.1098, 0.9404, 0.2349], ["H", "2i", 0.1356, 0.068, 0.407], ["H", "2i", 0.2136, 0.2999, 0.9904], ["H", "2i", 0.2552, 0.3901, 0.3499], ["H", "2i", 0.307, 0.6556, -0.0153], ["H", "2i", 0.268, 0.7585, 0.5688], ["H", "2i", 0.3382, 0.734, 0.0904], ["H", "2i", 0.3468, 0.986, 0.5444], ["H", "2i", 0.3852, 0.3421, 0.4703], ["H", "2i", 0.4376, 0.7023, 0.3768], ["H", "2i", 0.5143, 0.8892, 0.868], ["Zn", "1a", 0, 0, 0], ["C", "2i", 0.0097, 0.9914, 0.4432], ["C", "2i", 0.0253, 0.5167, 0.7263], ["C", "2i", 0.0519, 0.4841, 0.546], ["C", "2i", 0.0684, 0.0048, 0.7694], ["C", "2i", 0.0753, 0.4578, 0.3591], ["C", "2i", 0.2192, 0.9184, 0.5861], ["C", "2i", 0.257, 0.4324, 0.7208], ["C", "2i", 0.2828, 0.3924, 0.5418], ["C", "2i", 0.3699, 0.4088, 0.8124], ["C", "2i", 0.3834, 0.3675, 0.6273], ["C", "2i", 0.3877, 0.9192, 0.8191], ["O", "2i", 0.143, 0.234, 0.0465], ["O", "2i", 0.2498, 0.4815, 0.8951], ["O", "2i", 0.2893, 0.7765, 0.0249], ["O", "2i", 0.4253, 0.6815, 0.1974]], "relaxed_in": "r²SCAN+rVV10", "starting_structure": "a measured one from the Crystallography Open Database"}, "values": {"mean_charges_e": {"N": -0.99, "H": 0.24, "Zn": 1.41, "C": 0.36, "O": -1.27}, "charges_of_unlike_sites_e": {"N1": -1.3, "N2": -0.9, "N3": -0.75, "H1": 0.63, "H2": 0.09, "H3": 0.03, "H4": 0.19, "H5": 0.03, "H6": 0.63, "H7": 0.09, "H8": 0.62, "H9": 0.06, "H10": 0.65, "H11": 0.04, "H12": 0.05, "H13": 0.07, "H14": 0.17, "C1": 0.02, "C2": -0.03, "C3": -0.04, "C4": 1.07, "C5": -0.05, "C6": 0.36, "C7": -0.03, "C8": -0.06, "C9": 1.73, "C10": -0.04, "C11": 1.07}, "mean_basin_volumes_Å3": {"N": 12.9, "H": 4.6, "Zn": 9.1, "C": 8.9, "O": 17.5}}, "ground_state": {"method": "r²SCAN+rVV10", "program": "our DFT code", "energy_above_hull_meV_per_atom": 160, "magnetic_order": "none"}, "notes_on_the_results": {"notes": ["The remaining notes are on the crystal's structure and ground state.", "Its volume ends 6% smaller than in the measured structure from which it began. The calculation leaves out thermal and zero-point expansion."]}, "run_times": {"this_property": ["Our DFT code, r²SCAN+rVV10 single point with Bader charges (65 atoms, 80 k-points): 46 s on 16 vCPUs (AMD EPYC)."]}}